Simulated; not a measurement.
{"formula": "C3H12BN", "space_group": "P2_1/c", "property": "orbital make-up of the electronic states", "method": {"name": "r²SCAN+rVV10, with Löwdin's projections of the states", "program": "our DFT code", "known_error": "In our tests on 61 crystals, our DFT code and VASP agreed within 0.05 eV on a centre and 1 point on a share nine times in ten, but another choice of orbitals often changes a share by 10 to 60% of itself, and typically moves a centre by 0.1 eV, or by 0.3 for an early metal's d and 0.7 for a metal's p."}, "notes": ["Our DFT code projects the states on free atoms' orbitals, made orthogonal by Löwdin's method, and our own script averages over energy, so counts and shares are approximate.", "A shell's centre is the mean energy of the middle 80% of its filled states, over all its element's atoms, and its marks are the means around their 10% and 90% points. Its count includes its share of the bonds, so a formally empty shell has one too.", "What a shell has below the lowest energy that is counted, as in the 2s bands of N, O and F, is left out, so its count can be short.", "Energies are from the valence-band top, and states are counted down to −12 eV. A shell may have gaps between its marks, so its centre is a mean and needn't be a level. Weight in a distant band can pull a mark far out, and the centre too.", "The shares of the highest filled and the lowest empty state are means over any states that are degenerate with them. Those within 0.3 eV can differ, since a flatter band nearby can outweigh that state.", "The remaining notes are on the crystal's structure and ground state.", "In a crystal of molecules, the gap in r²SCAN+rVV10 was typically 35 to 45% narrower than by G₀W₀ in our tests."], "caution": "Some of these results are doubtful; see the notes after them.", "structure": {"cell": {"a": 9.01, "b": 8.428, "c": 7.192, "beta": 99.56}, "sites": [["C", "4e", 0.0352, 0.1136, 0.298], ["C", "4e", 0.1555, 0.0015, 0.2494], ["C", "4e", 0.3052, 0.0861, 0.2608], ["H", "4e", 0.0221, 0.2162, 0.204], ["H", "4e", 0.0664, 0.158, 0.442], ["H", "4e", 0.0743, 0.5558, 0.2128], ["H", "4e", 0.122, 0.5475, 0.6073], ["H", "4e", 0.1697, 0.599, 0.8471], ["H", "4e", 0.2983, 0.1832, 0.1591], ["H", "4e", 0.3407, 0.1369, 0.4009], ["H", "4e", 0.3243, 0.0399, 0.802], ["H", "4e", 0.3749, 0.6112, 0.1038], ["H", "4e", 0.3971, 0.5681, 0.5903], ["H", "4e", 0.4261, 0.6682, 0.3763], ["H", "4e", 0.431, 0.6168, 0.8117], ["B", "4e", 0.412, 0.5594, 0.2622], ["N", "4e", 0.4267, 0.5214, 0.723]], "relaxed_in": "r²SCAN+rVV10", "starting_structure": "a measured one from the Crystallography Open Database"}, "values": {"filled_shells": {"C 2p": {"electrons_per_atom": 3.1, "centre_eV": -3.39, "lower_mark_eV": -7.1, "upper_mark_eV": -1.4}, "H 1s": {"electrons_per_atom": 0.8, "centre_eV": -3.34, "lower_mark_eV": -8.8, "upper_mark_eV": -0.3}, "B 2p": {"electrons_per_atom": 2.5, "centre_eV": -0.87, "lower_mark_eV": -3.7, "upper_mark_eV": -0.1}, "N 2p": {"electrons_per_atom": 4.0, "centre_eV": -5.47, "lower_mark_eV": -8.5, "upper_mark_eV": -1.6}}, "shares_within_0.3_eV_of_the_valence_band_top_percent": {"H 1s": 48, "B 2p": 43, "C 2p": 4, "N 2p": 4, "the rest": 1}, "shares_within_0.3_eV_of_the_conduction_band_bottom_percent": {"H 1s": 36, "C 2p": 12, "B 2p": 7, "N 2p": 1, "the rest": 43}, "shares_of_the_highest_filled_state_percent": {"H 1s": 49, "B 2p": 45, "N 2p": 5, "C 2p": 1, "the rest": 1}, "shares_of_the_lowest_empty_state_percent": {"H 1s": 35, "C 2p": 14, "B 2p": 7, "N 2p": 1, "the rest": 43}}, "ground_state": {"method": "r²SCAN+rVV10", "program": "our DFT code", "energy_above_hull_meV_per_atom": 174, "magnetic_order": "none"}, "notes_on_the_results": {"notes": ["The rest of the states lies in shells that aren't named, such as most elements' outer s, or in no orbital, as between the atoms. At the conduction-band bottom it is so large that the named shells are a poor description.", "The remaining notes are on the crystal's structure and ground state.", "Its volume ends 7% smaller than in the measured structure from which it began. The calculation leaves out thermal and zero-point expansion."]}, "run_times": {"this_property": ["Our DFT code, r²SCAN+rVV10 single point with density of states (68 atoms, 36 k-points, 392-point k-mesh for the density of states): 51 s on 16 vCPUs (AMD EPYC)."]}}